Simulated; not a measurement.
{"formula": "CaCuAl", "space_group": "Pnma", "property": "Bader charges", "method": {"name": "r²SCAN, with Bader's analysis of the density", "program": "our DFT code", "known_error": "In our tests on over 100 crystals, our DFT code's and VASP's mean charges of an element differed by 0.01 e in the median, and by about 0.3 e at most, in perchlorates, where our DFT code's match a calculation with all the electrons."}, "notes": ["A Bader charge is not an oxidation state: in a salt it's usually smaller, and in an alloy it also counts how the atoms share the space.", "Our own script averages the atoms' charges, and gives any maximum of the density on a bond between two like atoms of a non-metal or metalloid to those atoms.", "Electrons between the atoms, as in an electride, count as an atom's unless the density has a maximum there."], "values": {"mean_charges_e": {"Ca": 1.32, "Cu": -1.63, "Al": 0.31}, "mean_basin_volumes_Å3": {"Ca": 14.2, "Cu": 26.3, "Al": 18.7}}, "structure": {"cell": {"a": 7.024, "b": 4.332, "c": 7.774}, "sites": [["Ca", "4c", 0.0286, 0.25, 0.1732], ["Cu", "4c", 0.2888, 0.25, 0.8704], ["Al", "4c", 0.1361, 0.25, 0.5566]], "relaxed_in": "r²SCAN", "starting_structure": "a calculated one from the Alexandria database"}, "ground_state": {"method": "r²SCAN", "program": "our DFT code", "energy_above_hull_meV_per_atom": 5, "magnetic_order": "none"}, "run_times": {"this_property": ["Our DFT code, r²SCAN single point with Bader charges (12 atoms, 400 k-points): 11 s on 16 vCPUs (AMD EPYC)."]}}